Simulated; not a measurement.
{"material": "amorphous SiO₂/largely crystalline HfO₂ with an oxide layer of 75% Bi and 25% La", "family": "dipole layers between amorphous silica and largely crystalline hafnia", "design": {"dopant": "La", "codopant": "Bi", "share": 75}, "added_cations_1e14_per_cm2": {"Bi": 5.44, "La": 1.81}, "method": "Learned potentials made this structure. NEP89 quenched the two films, and PET-MAD relaxed them, and then, with every mass set to 25 u, melted the middle of the stack at 5000 K, held it at 3200 K for 4.5 ps, cooled it to 1400 K in 9 ps and then to 100 K, and relaxed it. r²SCAN at 500 eV (PAW, Γ point, dipole correction) then relaxed it for up to 12 steps, towards 0.12 eV/Å. Atoms tagged 0 stayed where the potentials put them, and those tagged 2 moved as one body. The undoped stacks' and crystalline oxides' values were calculated beforehand in the DFT code, with the same PAW files. A threshold shift is the vacuum step of a blank, which is the same stack with a layer of HfO₂, less this stack's.", "check_against_measurements": "This method missed its check: for six elements, differences between mean shifts were 0.32 V off, where 0.25 was allowed and predicting no change gives 0.44. That supports a large change's direction, and not its size. The other quantities are unchecked. No measured shift was compared for Bi.", "limits": "There is no silicon channel, gate metal or fixed charge, and the layer was put at the interface by hand. The potentials have no explicit long-range electrostatics. PET-MAD's energies favour large dipoles more than r²SCAN's do, so it probably exaggerates differences between layers. The slab's free faces can set its gap. The melt's height is fixed by an assumed volume for each oxide, which the added thickness mostly repeats.", "note": "This is one small glass. Its step scatters from glass to glass by 0.6 to 1.2 V, depending on the layer, so only the mean of many is a prediction. A state's shares are as the DFT code divides it among the atoms, and another division would give other shares.", "zero_of_the_shifts": "The blank only adds HfO₂ to HfO₂, which should shift nothing, yet its vacuum step lies 0.26 ± 0.05 V from that of the stack with no layer, for an unknown cause. So the zero of these shifts is unsure by about that much, and those from the blank were mostly more negative than the measured ones.", "threshold_shift_of_all_cells_V": {"mean": -0.705, "standard_error": 0.06, "cells": 126, "mean_from_the_stack_with_no_layer": -0.448}, "r2SCAN": {"vacuum_step_hafnia_less_silica_eV": -2.049, "slab_gap_eV": 3.251, "highest_filled_state_shares": {"O": 0.84, "Si": 0.03, "Hf": 0.0, "Bi": 0.11, "La": 0.02}, "lowest_empty_state_shares": {"O": 0.41, "Si": 0.01, "Hf": 0.16, "Bi": 0.42, "La": 0.01}, "threshold_shift_V": 0.683, "largest_force_left_eV_per_angstrom": 0.111, "dopants": {"Bi": {"effective_coordination_number": 4.0, "oxygen_bond_angstrom": 2.219, "share_of_its_oxygens_on_Si": 0.48, "share_of_its_oxygens_on_Hf": 0.52}, "La": {"effective_coordination_number": 5.67, "oxygen_bond_angstrom": 2.439, "share_of_its_oxygens_on_Si": 0.46, "share_of_its_oxygens_on_Hf": 0.46}}, "Si_O_Si_bridges": 40, "oxygens_on_one_Si": 16, "O_O_bonds": 0}, "structure_from_the_learned_potentials": {"cell_angstrom": [10.5, 10.5, 30.0], "elements": "O O O O O Si Si O Si Si Si Si O O O O O O Si O O O Si O Si Si O Si Si O O O O O O Si O O O O Si O O O O Si Si Si O O O Si Si Si O O O O O O O Si O O O Si O O Si Si O O Hf O O O Hf Hf O O O O Hf O O Hf O O Hf O Hf O O O Hf O O O O O Hf Hf O O O O O O O Hf O O O O O O O Hf Hf Hf Hf O O O O O Hf O O Hf Hf O O Hf Hf O O Hf Hf O Hf Hf O O Bi O Bi Bi O La O Bi O O O O O Bi O O O La O Bi", "tags": "00011101110100101100001110110011101000110001010010101100001001111000111112211211212111211122221112222112222221121112112221112222221211211211122111111111111111111111", "positions_angstrom": [[0.65, 7.372, 8.814], [7.923, 1.244, 9.043], [8.606, 9.774, 6.03], [9.042, 10.078, 13.273], [3.064, 0.351, 11.074], [8.111, 6.588, 10.147], [7.054, 9.508, 6.472], [7.36, 6.537, 11.549], [8.185, 2.855, 9.433], [3.746, 3.518, 12.643], [3.577, 5.791, 7.405], [1.371, 8.363, 14.023], [9.646, 9.429, 8.337], [1.666, 3.479, 5.478], [8.996, 7.991, 10.309], [0.365, 2.667, 7.576], [10.03, 4.613, 12.439], [2.587, 6.538, 11.181], [6.63, 6.561, 7.208], [2.725, 1.775, 7.099], [2.504, 6.864, 6.806], [7.392, 6.573, 8.652], [10.443, 0.413, 13.28], [0.591, 0.785, 11.823], [6.781, 3.052, 12.069], [6.426, 0.661, 8.78], [5.525, 0.371, 10.083], [10.119, 4.361, 10.875], [10.016, 9.482, 6.769], [9.395, 3.806, 5.705], [9.548, 2.92, 10.283], [9.224, 5.418, 10.015], [4.389, 7.072, 13.139], [0.58, 0.2, 6.586], [5.243, 2.911, 12.514], [1.262, 1.297, 7.589], [8.175, 3.65, 8.018], [7.003, 2.709, 5.779], [6.985, 3.36, 10.468], [3.548, 4.157, 11.164], [0.353, 3.848, 6.429], [1.536, 0.612, 9.018], [5.041, 6.431, 7.496], [5.446, 10.252, 12.536], [3.737, 4.37, 6.659], [3.423, 7.648, 11.984], [5.783, 1.675, 6.088], [3.136, 2.977, 6.094], [10.258, 1.806, 14.103], [4.432, 2.27, 5.361], [4.248, 8.574, 10.916], [7.929, 3.869, 6.432], [2.547, 5.152, 10.374], [1.518, 0.174, 10.614], [6.676, 9.743, 8.045], [6.801, 7.912, 6.303], [5.627, 1.62, 7.722], [6.175, 0.134, 5.646], [8.396, 1.186, 18.944], [0.434, 5.36, 7.046], [0.163, 8.031, 6.353], [10.284, 8.515, 9.51], [0.824, 9.217, 10.502], [7.594, 1.667, 12.371], [2.303, 8.568, 12.709], [0.928, 6.899, 7.259], [2.892, 5.455, 8.836], [7.207, 5.324, 6.321], [4.518, 10.156, 11.208], [1.342, 5.324, 17.605], [1.126, 4.432, 10.328], [2.097, 6.17, 18.81], [1.511, 10.277, 20.514], [1.545, 0.143, 22.626], [10.289, 8.248, 24.636], [6.813, 6.519, 21.018], [8.416, 5.111, 16.985], [3.292, 1.56, 23.11], [10.192, 9.236, 20.44], [10.21, 1.249, 20.91], [6.794, 0.19, 24.581], [1.413, 1.037, 18.966], [10.29, 6.808, 23.113], [2.392, 8.033, 15.284], [1.653, 8.765, 18.871], [8.656, 5.122, 20.494], [5.041, 7.923, 22.823], [3.269, 6.52, 21.026], [5.066, 0.02, 20.481], [0.137, 7.386, 13.883], [5.042, 9.396, 24.211], [8.552, 5.394, 22.627], [3.291, 0.191, 24.582], [8.538, 7.92, 22.825], [10.265, 2.366, 19.133], [3.343, 1.248, 20.846], [9.376, 4.278, 15.42], [6.788, 8.249, 24.639], [5.041, 2.674, 22.819], [6.793, 5.439, 24.582], [5.042, 4.146, 24.21], [1.527, 5.077, 20.555], [8.278, 6.469, 18.882], [10.294, 5.44, 24.586], [3.292, 5.441, 24.584], [3.292, 8.25, 24.637], [8.553, 0.143, 22.627], [1.544, 5.393, 22.627], [10.294, 0.188, 24.584], [10.085, 7.887, 18.848], [8.779, 3.819, 18.87], [8.542, 2.672, 22.824], [6.876, 4.035, 20.572], [8.235, 9.03, 18.83], [5.049, 6.521, 19.077], [1.541, 7.921, 22.826], [1.162, 3.9, 18.477], [3.382, 7.791, 19.453], [3.29, 6.811, 23.112], [6.789, 6.81, 23.113], [1.542, 9.396, 24.212], [10.395, 6.084, 17.528], [6.742, 9.22, 20.868], [5.011, 9.004, 18.965], [5.046, 0.147, 22.626], [10.294, 2.999, 24.634], [8.542, 9.395, 24.212], [6.79, 3.0, 24.635], [1.544, 2.671, 22.822], [1.544, 4.145, 24.211], [8.42, 10.403, 20.574], [3.294, 2.999, 24.636], [3.283, 9.247, 20.826], [5.042, 5.065, 20.484], [6.791, 1.562, 23.111], [10.34, 6.519, 20.688], [7.592, 6.369, 15.845], [8.545, 4.145, 24.211], [6.664, 7.777, 19.453], [6.803, 1.274, 20.987], [6.796, 2.761, 18.924], [10.293, 1.558, 23.11], [5.043, 5.396, 22.625], [3.214, 3.992, 20.549], [7.498, 10.165, 11.812], [10.146, 9.093, 17.182], [3.402, 2.487, 18.843], [3.926, 6.377, 15.053], [2.68, 2.403, 13.105], [8.692, 6.162, 13.554], [2.51, 1.897, 16.221], [8.293, 2.628, 14.734], [2.223, 5.171, 16.298], [5.332, 1.251, 18.846], [7.159, 3.446, 17.027], [0.907, 9.977, 14.278], [3.513, 4.579, 13.92], [8.591, 10.485, 17.054], [5.106, 3.875, 18.824], [10.39, 3.905, 20.744], [7.456, 3.99, 13.242], [1.62, 10.437, 16.697], [10.12, 1.432, 17.112], [1.641, 3.228, 14.785]]}, "structure_after_r2SCAN": {"cell_angstrom": [10.5, 10.5, 30.0], "elements": "O O O O O Si Si O Si Si Si Si O O O O O O Si O O O Si O Si Si O Si Si O O O O O O Si O O O O Si O O O O Si Si Si O O O Si Si Si O O O O O O O Si O O O Si O O Si Si O O Hf O O O Hf Hf O O O O Hf O O Hf O O Hf O Hf O O O Hf O O O O O Hf Hf O O O O O O O Hf O O O O O O O Hf Hf Hf Hf O O O O O Hf O O Hf Hf O O Hf Hf O O Hf Hf O Hf Hf O O Bi O Bi Bi O La O Bi O O O O O Bi O O O La O Bi", "tags": "00011101110100101100001110110011101000110001010010101100001001111000111112211211212111211122221112222112222221121112112221112222221211211211122111111111111111111111", "positions_angstrom": [[0.65, 7.372, 8.814], [7.923, 1.244, 9.043], [8.606, 9.774, 6.03], [8.992, 10.117, 13.266], [3.069, 0.325, 11.063], [8.102, 6.611, 10.13], [7.054, 9.508, 6.472], [7.287, 6.617, 11.493], [8.177, 2.845, 9.408], [3.778, 3.518, 12.535], [3.577, 5.791, 7.405], [1.419, 8.408, 13.92], [9.646, 9.429, 8.337], [1.666, 3.479, 5.478], [9.011, 7.995, 10.315], [0.365, 2.667, 7.576], [10.084, 4.496, 12.452], [2.496, 6.552, 11.154], [6.63, 6.561, 7.208], [2.725, 1.775, 7.099], [2.504, 6.864, 6.806], [7.392, 6.573, 8.652], [10.397, 0.442, 13.16], [0.523, 0.805, 11.705], [6.732, 3.024, 11.954], [6.426, 0.661, 8.78], [5.54, 0.364, 10.089], [10.142, 4.323, 10.873], [10.016, 9.482, 6.769], [9.395, 3.806, 5.705], [9.532, 2.921, 10.262], [9.225, 5.439, 10.108], [4.395, 7.015, 13.021], [0.58, 0.2, 6.586], [5.21, 2.778, 12.401], [1.262, 1.297, 7.589], [8.175, 3.65, 8.018], [7.003, 2.709, 5.779], [6.938, 3.358, 10.372], [3.653, 4.254, 11.097], [0.353, 3.848, 6.429], [1.536, 0.612, 9.018], [5.041, 6.431, 7.496], [5.445, 10.167, 12.506], [3.737, 4.37, 6.659], [3.428, 7.63, 11.892], [5.783, 1.675, 6.088], [3.136, 2.977, 6.094], [10.245, 1.84, 13.961], [4.432, 2.27, 5.361], [4.253, 8.545, 10.815], [7.929, 3.869, 6.432], [2.547, 5.158, 10.358], [1.527, 0.163, 10.586], [6.676, 9.743, 8.045], [6.801, 7.912, 6.303], [5.627, 1.62, 7.722], [6.175, 0.134, 5.646], [8.233, 1.312, 18.51], [0.434, 5.36, 7.046], [0.163, 8.031, 6.353], [10.296, 8.518, 9.508], [0.85, 9.196, 10.498], [7.575, 1.659, 12.268], [2.387, 8.613, 12.641], [0.928, 6.899, 7.259], [2.892, 5.455, 8.836], [7.207, 5.324, 6.321], [4.515, 10.116, 11.174], [1.192, 5.497, 17.215], [1.152, 4.384, 10.33], [1.946, 6.334, 18.418], [1.375, 10.409, 20.104], [1.405, 0.263, 22.194], [10.15, 8.368, 24.204], [6.652, 6.661, 20.584], [8.273, 5.265, 16.662], [3.153, 1.68, 22.677], [10.042, 9.372, 20.038], [10.054, 1.381, 20.477], [6.654, 0.31, 24.148], [1.314, 1.197, 18.589], [10.151, 6.928, 22.68], [2.408, 8.154, 15.214], [1.514, 8.926, 18.502], [8.526, 5.242, 20.092], [4.901, 8.043, 22.39], [3.151, 6.661, 20.6], [4.914, 0.162, 20.056], [0.192, 7.436, 13.743], [4.902, 9.516, 23.778], [8.413, 5.515, 22.194], [3.152, 0.311, 24.15], [8.399, 8.041, 22.392], [10.124, 2.478, 18.684], [3.215, 1.383, 20.444], [9.347, 4.406, 15.211], [6.648, 8.369, 24.206], [4.902, 2.794, 22.386], [6.653, 5.559, 24.149], [4.902, 4.266, 23.777], [1.379, 5.197, 20.137], [8.134, 6.6, 18.485], [10.155, 5.56, 24.154], [3.152, 5.561, 24.152], [3.153, 8.371, 24.204], [8.413, 0.263, 22.194], [1.404, 5.513, 22.194], [10.154, 0.309, 24.152], [9.956, 8.033, 18.444], [8.64, 3.943, 18.485], [8.402, 2.792, 22.392], [6.732, 4.171, 20.158], [8.106, 9.161, 18.403], [4.909, 6.668, 18.631], [1.401, 8.041, 22.393], [0.976, 4.074, 18.067], [3.245, 7.939, 19.044], [3.15, 6.931, 22.679], [6.65, 6.93, 22.68], [1.402, 9.516, 23.779], [10.254, 6.261, 17.146], [6.597, 9.36, 20.436], [4.856, 9.162, 18.541], [4.907, 0.267, 22.193], [10.154, 3.119, 24.201], [8.402, 9.515, 23.779], [6.65, 3.12, 24.203], [1.405, 2.792, 22.39], [1.404, 4.265, 23.779], [8.278, 10.54, 20.136], [3.154, 3.119, 24.203], [3.152, 9.379, 20.427], [4.903, 5.215, 20.046], [6.651, 1.682, 22.678], [10.202, 6.648, 20.288], [7.481, 6.493, 15.468], [8.405, 4.265, 23.778], [6.518, 7.926, 19.029], [6.659, 1.415, 20.554], [6.664, 2.893, 18.521], [10.153, 1.678, 22.677], [4.903, 5.516, 22.192], [3.083, 4.141, 20.121], [7.472, 10.131, 11.76], [10.057, 9.209, 16.779], [3.28, 2.664, 18.379], [3.944, 6.366, 14.94], [2.581, 2.484, 12.839], [8.74, 6.225, 13.348], [2.391, 2.031, 15.901], [8.269, 2.731, 14.541], [2.116, 5.33, 15.944], [5.178, 1.4, 18.426], [7.049, 3.572, 16.628], [0.914, 10.021, 14.094], [3.633, 4.513, 13.856], [8.492, 10.568, 16.606], [4.988, 4.034, 18.383], [10.254, 4.036, 20.355], [7.383, 4.039, 13.061], [1.594, 10.538, 16.377], [9.996, 1.554, 16.758], [1.518, 3.362, 14.452]]}, "run_times": ["melt and quench of 2 cells with the learned potential PET-MAD, 64 runs (164 atoms): 2,636 to 8,797 s each on 4 vCPUs (AMD EPYC, Intel Xeon).", "r²SCAN relaxation, 127 runs (164 atoms): 116 to 1,249 s each on 16 vCPUs (AMD EPYC, Intel Xeon).", "HSE06 single point, 4 runs (164 atoms): 659 to 1,110 s each on 16 vCPUs (Intel Xeon)."]}